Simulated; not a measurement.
{"formula": "NaNpP2O7", "space_group": "C2", "property": "effective masses", "method": {"name": "r²SCAN without spin–orbit coupling or phonons, as the bare bands' conductivity masses, averaged over each edge's carriers at 300 K", "program": "The DFT code and BoltzTraP2 26.3.1"}, "notes": ["A carrier's mass is the harmonic mean over directions.", "The distance to the next band is the least at one k-point, among the states within 0.1 eV of the edge.", "A density-of-states mass is that of one band with both spins which would hold as many carriers.", "The moments are held in their order, which a real crystal may have lost at 300 K. Another order, even of nearly the same energy, can halve or double a heavy mass.", "Values are capped at 50 mₑ. A heavier mass is only rough, and the interpolation's noise can make it far too light.", "In reality an actinide's 5f bands are much changed by spin–orbit coupling and by correlation, which are left out, so the figures for any edge that is made of them are only a rough guide.", "Coordinates of k are in the reciprocal axes of the conventional cell.", "The remaining notes are on the crystal's structure and ground state.", "A partly filled 5f shell has several states in r²SCAN, and a calculation can end in one that is up to 0.1 eV per atom above the lowest, with another gap and another ranking of the magnetic orders.", "The ground state's moments on neptunium are the spins alone, without the orbital moments that spin–orbit coupling brings. The real moments on neptunium, and their order, may be quite different, or they may vanish.", "r²SCAN puts the filled 5f levels of neptunium too high and the empty ones too low, so the real gap may be much wider than r²SCAN's, as it was by 1.5 to 2 eV in our tests of three dioxides.", "With spin–orbit coupling a gap in r²SCAN is usually too narrow, so it needn't be nearer the real one than the gap without.", "r²SCAN can choose the wrong magnetic order, or give one to a crystal that really has none."], "caution": "Some of these results are doubtful; see the notes after them.", "structure": {"cell": {"a": 7.037, "b": 9.415, "c": 4.767, "beta": 101.94}, "sites": [["Na", "2a", 0, 0, 0], ["Np", "2a", 0, 0.617, 0], ["P", "4c", 0.2037, 0.2959, 0.4224], ["O", "2b", 0, 0.2518, 0.5], ["O", "4c", 0.1517, 0.8097, 0.2942], ["O", "4c", 0.1821, 0.4344, 0.2567], ["O", "4c", 0.2456, 0.1695, 0.244]], "relaxed_in": "r²SCAN", "starting_structure": "a calculated one from the Alexandria database"}, "values": {"electron_mass_mₑ": 16, "electron_masses_by_direction_mₑ": {"at 4° from c": 7.9, "along b": 31, "at 4° from the normal to the bc plane": 34}, "electron_density_of_states_mass_mₑ": 5.7, "effective_density_of_conduction_states_at_300_K_per_cm3": 3.4e+20, "conduction_bottom_at": "Γ", "distance_to_the_next_conduction_band_of_its_spin_eV": 0.06, "distance_to_the_conduction_bottom_of_the_other_spin_eV": 0.3, "hole_mass_mₑ": "over 50", "hole_masses_by_direction_mₑ": {"along b": "over 50", "at 16° from a": "over 50", "at 16° from the normal to the ab plane": "over 50"}, "hole_density_of_states_mass_mₑ": 26, "effective_density_of_valence_states_at_300_K_per_cm3": 3.3e+21, "valence_top_at": "zone-boundary point k = (0, 1, 0)", "distance_to_the_next_valence_band_of_its_spin_eV": 0.01, "distance_to_the_valence_top_of_the_other_spin_eV": "over 3"}, "ground_state": {"method": "r²SCAN", "program": "dft", "energy_above_hull_meV_per_atom": 61, "magnetic_order": "ferromagnetic", "kind_of_order_is_decided_in_this_method": false}, "notes_on_the_results": {"notes": ["Holes, whose edge lies at the zone-boundary point k = (0, 1, 0): 51 mₑ along b, 60 at 16° from a and 110 at 16° from the normal to the ab plane, with a harmonic mean of 66. Their density-of-states mass, that of one band with both spins which would hold as many carriers as all their valleys do, is 26.1 mₑ. At the edge's own wavevector, the next band of its spin lies 0.02 eV lower. Among the states within 0.1 eV of the edge, that vertical distance falls to about 0.01 eV. The other spin's edge lies about 3.62 eV lower.", "The gap of these bands, 1.75 eV, is well under HSE06's, 3.24, so their edges may be other states than the real ones, or have other shapes.", "The remaining notes are on the crystal's structure and ground state.", "The magnetic order is undecided, since the lowest states are too close to rank with confidence.", "The gap depends on the order: in r²SCAN and on the same k-points, another state, with opposed spins and no net moment, has a gap that is 0.07 eV wider."], "on_the_method": {"known_error": "We have no test on magnets or on bands as narrow as its electrons' and holes', whose masses depend strongly on the functional, and whose real carriers often hop as small polarons."}}, "run_times": {"this_property": ["r²SCAN single point with band energies, 6 runs (11 atoms, 288 k-points, spin-polarised): from 44 s (bands at 1 k-point) to 1.7 min (bands at 106 k-points) on 16 vCPUs (Intel Xeon), summing to 7.4 min.", "BoltzTraP2, band interpolation and Boltzmann transport (11 atoms, 8 bands, 242 irreducible k-points): 7 s on 4 vCPUs (AMD EPYC).", "Together these used 2.0 vCPU-hours."]}}